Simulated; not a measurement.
{"formula": "Co2SbAs", "space_group": "Pmmn", "property": "electric field gradients and quadrupole couplings", "method": {"name": "r²SCAN", "program": "dft", "known_error": "In our tests on 74 crystals, none a known magnet or with a U, 83 quadrupole couplings lay typically 10% from the measured ones, but small ones can be far off, and in four salts with nearly degenerate d orbitals Fe's Mössbauer splittings were mostly 1.6 to 3 times too large."}, "notes": ["The gradients are for atoms at rest. Vzz is the tensor's principal value of largest size. A coupling is the size of eQVzz/h, for the isotope's tabulated quadrupole moment Q (Stone, IAEA, INDC(NDS)-0833, 2021).", "Spin–orbit coupling is left out, which can move the gradients at and beside Sb. In our tests it moved some heavy elements' by next to nothing, and Bi's in Bi₂Se₃ by over half.", "The gradients are those of the magnetic state, whose order, uneven filling of the orbitals or slight distortion can give a site a gradient or an asymmetry that the structure's symmetry forbids. Where it makes a site's atoms differ, the largest is given. An NQR line leaves out the hyperfine field of that order, which would split it.", "The remaining notes are on the crystal's structure and ground state.", "r²SCAN puts the magnetic metals Cr, Fe and Co too low in energy beside many of their compounds, so one that has been made can seem unstable, most of all where that element is among its competing phases."], "caution": "Some of these results are doubtful; see the notes after them.", "structure": {"origin_choice": 2, "cell": {"a": 3.708, "b": 5.106, "c": 6.367}, "sites": [["Co", "4e", 0.25, 0.0055, 0.2238], ["Sb", "2a", 0.25, 0.25, 0.5844], ["As", "2b", 0.25, 0.75, 0.9148]], "relaxed_in": "r²SCAN", "starting_structure": "a calculated one from the Open Quantum Materials Database"}, "values": {"sites": {"Co": {"Vzz_1e21_V_per_m2": 0.67, "asymmetry": 0.76, "isotope": "59Co", "quadrupole_coupling_size_MHz": 6.79, "highest_NQR_line_MHz": 1.37}, "Sb": {"Vzz_1e21_V_per_m2": 12.6, "asymmetry": 0.31, "isotope": "121Sb", "quadrupole_coupling_size_MHz": 165, "highest_NQR_line_MHz": 48.7}, "As": {"Vzz_1e21_V_per_m2": -3.76, "asymmetry": 0.86, "Vzz_axis": "along a", "isotope": "75As", "quadrupole_coupling_size_MHz": 28.3, "highest_NQR_line_MHz": 15.8}}}, "ground_state": {"method": "r²SCAN", "program": "dft", "energy_above_hull_meV_per_atom": 64, "magnetic_order": "antiferromagnetic"}, "notes_on_the_results": {"notes": ["By Löwdin's projections, As's p orbital along the axis of Vzz holds 1.26 electrons, and the two across it 1.21 each on average. These counts move charge from anions to cations, so they compare only between sites with like neighbours, and to about 0.03 electron. In our tests an imbalance of under 0.2 electron followed the gradient poorly.", "At Co and Sb, a coarser mesh of k-points may change the gradient by up to a quarter, or by 0.04 × 10²¹ V/m² where it is small.", "Where the asymmetry is near 1, Vzz's sign and axis say little.", "The remaining notes are on the crystal's structure and ground state.", "Learned potentials relaxed some other structures of this formula and put them higher, and DFT didn't calculate them, so one may still be lower.", "DFT often gives a metal weak moments that the real one lacks, so this one's may not be real.", "In its magnetic order, a distortion strains the crystal by up to 0.2%, which is averaged out in the structure that is given."]}, "run_times": {"this_property": ["r²SCAN single point with electric field gradients, 2 runs (16 atoms, spin-polarised): 42 s (360 k-points) and 1.8 min (880 k-points) on 16 vCPUs (AMD EPYC).", "r²SCAN single point (16 atoms, 384 k-points, spin-polarised): 57 s on 16 vCPUs (AMD EPYC).", "Together these used 56 vCPU-minutes."]}}